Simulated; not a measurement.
{"formula": "Mg6SnO8", "space_group": "Fm-3m", "property": "point defect", "of": {"defect": "O vacancy", "site": ["O", "24e", 0.2391, 0, 0]}, "method": {"name": "r²SCAN supercell at one k-point, searched from several starting structures in PBEsol, corrected for its size, and set against HSE06's band edges", "program": "VASP 6.6.1, with our DFT code for the band edges and the permittivity, and pydefect 0.10.1 for the correction", "known_error": "Seven anion vacancies' levels were 0.6 eV from measured ones on average; formation energies were 0.5 eV off for Schottky and Frenkel pairs, nearly all in halides, and a like calculation of neutral oxygen vacancies was 0.8 eV off."}, "notes": ["Charges from +2 to 0 were calculated, in a supercell of 90 atoms whose images lie 10.5 Å apart. There, at one mean-value k-point, away from Γ, VASP relaxed seven defect structures with PBEsol, and then, with r²SCAN, the best at each charge that the defect held. A relaxation stops, often at its first step in the second functional, once it is predicted to gain under 4 meV more in the first or 8 meV in the second, and that gain is counted. One that runs out of steps may have up to 50 meV left. The size correction (after Kumagai and Oba) uses a static permittivity of 9.7. Of two sites it is on the one that is lowest at a charge of +2, by 0.71 eV in PBEsol. Its other charges were started only there, and on another site its levels may differ.", "The remaining notes are on the crystal's structure and ground state.", "The gap in r²SCAN is typically 20 to 30% too narrow, by our tests."], "caution": "Some of these results are doubtful; see the notes after them.", "values": {"host_band_gap_eV": 5.57, "stable_charges": [2, 1, 0], "further_charges_may_be_stable": true, "transition_levels": [{"charges": "+2/+1", "above_valence_band_eV": 2.19, "below_conduction_band_eV": 3.38}, {"charges": "+1/0", "above_valence_band_eV": 2.84, "below_conduction_band_eV": 2.73}], "formation_energy_with_fermi_level_at_valence_band_top_eV": {"+2": -2.58, "+1": -0.4, "0": 2.44}, "formation_energy_with_fermi_level_in_mid_gap_eV": 2.39, "growth_for_these_energies": {"favours_the_defect": "most", "chemical_potentials_from_elements_at_0_K_eV": {"O": -2.84}, "in_equilibrium_with": ["the phases into which the crystal would decompose, in its place", "elemental Sn", "solid MgO from the Materials Project", "solid Mg₂SnO₄ from Alexandria"]}, "opposite_growth": {"chemical_potentials_from_elements_at_0_K_eV": {"O": -1.1}, "in_equilibrium_with": ["the phases into which the crystal would decompose, in its place", "O₂ gas at 1000 K and 1 bar"], "adds_to_formation_energy_eV": 1.74}, "unpaired_electrons": {"+2": 0, "+1": 1, "0": 0}, "capture_of_a_carrier": {"charge_before": 0, "captures": "hole", "zero_phonon_line_eV": 2.84, "relaxation_energy_eV": 1.17, "mean_phonon_energy_meV": 58, "huang_rhys_factor": 20.2, "classical_barrier_to_nonradiative_capture_eV": 0.59, "emission_peak_if_radiative_eV": 1.67, "emission_width_at_300_K_eV": 0.68}}, "structure": {"cell": {"a": 8.537}, "sites": [["Mg", "24d", 0, 0.25, 0.25], ["Sn", "4a", 0, 0, 0], ["O", "8c", 0.25, 0.25, 0.25], ["O", "24e", 0.2391, 0, 0]], "relaxed_in": "r²SCAN", "starting_structure": "a guess, made by putting other elements into a known structure and scaling its cell"}, "ground_state": {"method": "r²SCAN", "program": "our DFT code", "energy_above_hull_meV_per_atom": 64, "magnetic_order": "none"}, "notes_on_the_results": {"notes": ["The perfect crystal gains by a distortion that a defect or a carrier set off in another calculation, so it is probably unstable at 0 K, and these numbers are for the undistorted form.", "Aligned by the mean electrostatic potential, HSE06's valence-band top lies 0.78 eV below r²SCAN's, and its conduction-band bottom 0.13 eV above r²SCAN's, whose gap is 4.66 eV with the supercell's settings. These values leave out spin–orbit coupling, which hardly changes the ground state's gap. Unless it is said below, a deep level stays put while those edges move, so its depth changes by that edge's shift.", "At a charge of +2, its nearest Sn (at first 2.04 Å away) moves about 0.1 Å outwards, and its 4 nearest Mg (at first 2.14 Å away) move about 0.25 Å outwards. At a charge of +1, with one unpaired electron and 80% of the atoms' spin on one Sn and four O, its nearest Sn (at first 2.04 Å away) moves about 0.1 Å inwards, and its 4 nearest Mg (at first 2.14 Å away) move about 0.2 Å outwards. At a charge of 0, its nearest Sn (at first 2.04 Å away) moves about 0.3 Å inwards, and its 4 nearest Mg (at first 2.14 Å away) move about 0.15 Å outwards.", "These energies put the crystal 64 meV per atom above its competing phases of other formulas, so it is taken as level with them, which narrows the chemical potentials' range or fixes them.", "At a charge of 0 the defect can capture a hole from the valence-band top, which frees 2.84 eV. The atoms then move, by 2.4 amu^½ Å in mass-weighted distance, and give 1.17 eV to phonons, so the emission peaks at 1.67 eV. Of that relaxation, 0.43 eV is the correction for the cell's size, mostly for the ions' polarisation beyond it. The motion and its forces are only those within the cell. By the forces that set off that motion, the phonons' mean energy is 58 meV, and so the Huang–Rhys factor is 20. That makes the band 0.61 eV wide at half its height in the cold, and 0.68 eV at 300 K. The two states' parabolas cross 0.59 eV up, which is the classical barrier to capture without light. Any error in HSE06's gap passes into these energies. Stiff modes rule the phonons' mean energy, so the Huang–Rhys factor is a lower bound. The hole is taken from its band's edge, though by this method it first traps itself in this crystal, by 0.51 eV, which would lower the zero-phonon line by as much. In our tests in GaN, this method's emission peaks were 0.15 to 0.9 eV too low.", "No run was made at a negative charge, since the search stops where PBEsol shows no level of the defect's own for more electrons, so such a state isn't ruled out.", "O₂ is taken as no richer than at 1000 K and 1 bar, and all else is at 0 K. With the Fermi level less than 1.29 eV above the valence-band top its energy is below zero, so it would form until it had pushed the Fermi level back. No growth is in equilibrium with so unstable a crystal. Its own atoms' chemical potentials are on average 0.06 eV higher than those that are used, and one element's may be many times that, which would shift the formation energies, but not the levels.", "HSE06 often makes so wide a gap too narrow, by a few tenths of an eV or, in the widest, by over 2 eV, so levels may lie further from one edge or both than is given, and one just inside the true gap may be missed. The edges' error also passes into the formation energies of charged states, and of those with a shallow or localised carrier."]}, "run_times": {"this_property": ["Our DFT code, HSE06 single point with band energies (15 atoms, 3×3×3 k-mesh, bands at 1 k-point): 12 s on 16 vCPUs (AMD EPYC).", "Our DFT code, r²SCAN single point with band energies (15 atoms, 5×5×5 k-mesh, bands at 4 k-points): 4 s on 4 vCPUs (AMD EPYC).", "Our DFT code, r²SCAN DFPT Γ-point phonons, permittivity and Born charges with their ground state (15 atoms, 4×4×4 k-mesh, further k-points of its own for the field's response): 16 s on 16 vCPUs (AMD EPYC).", "pydefect, finite-size charge corrections, 9 runs: 2 to 3 s each on 4 vCPUs (AMD EPYC), summing to 25 s.", "Its runs, timed or not, include those on the perfect crystal, and any on an element, but not those behind its hull of competing phases."]}}